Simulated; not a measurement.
{"formula": "Mn4Pd15Bi", "space_group": "P4/mmm", "property": "relaxed structure and formation energy", "method": {"name": "r²SCAN", "program": "our DFT code", "known_error": "On magnetic metals in our tests, it missed measured formation enthalpies by 0.08 eV per atom and volumes by 2% on average. Its competing phases and elements may have used any of our builds. Put on one zero, their energies agreed within 0.13 meV per atom in nine of ten, but about one magnetic run in fifty ended in another state."}, "notes": ["A learned potential took the relaxation's first steps, and DFT finished it. No distortion of lower symmetry was looked for, except any that an order of spins or orbitals brings, so the crystal may be unstable against one.", "The values with spin–orbit coupling rest on a further run, with no atom moved and the spins started along c. All the others leave it out. In our tests on six compounds, our DFT code and VASP differed by 0.01 eV per atom on average in the coupling's effect on the formation energy.", "The hull is built from a list of measured and predicted phases of these elements, in the same method. Most of those were relaxed by a learned potential and then loosely by DFT, which in a few left the potential's cell as it was.", "In our tests the cohesive energies of 22 transition metals missed by 0.4 eV per atom on average, and a compound carries its elements' errors in proportion.", "Without spin–orbit coupling, which lowers free atoms of Tl, Pb, Bi and Po, the cohesive energy is too high.", "The states at the Fermi level are averaged over about 0.1 eV.", "A label such as Mn1 counts that element's sites, in the structure's order.", "The formation energy is relative to antiferromagnetic δ-Mn (lower in r²SCAN than its usual form), fcc Pd (ferromagnetic in r²SCAN, unlike the real metal; the moments lower that metal by about 10 meV per Pd atom) and rhombohedral Bi.", "Our list of phases has no other structure of this formula, so none was compared.", "r²SCAN can give a metal moments that are too large, or that the real one lacks, and can choose the wrong order."], "structure": {"cell": {"a": 3.957, "c": 19.564}, "sites": [["Mn", "2g", 0, 0, 0.208], ["Mn", "2g", 0, 0, 0.4017], ["Pd", "1c", 0.5, 0.5, 0], ["Pd", "2e", 0, 0.5, 0.5], ["Pd", "2h", 0.5, 0.5, 0.2066], ["Pd", "2h", 0.5, 0.5, 0.4029], ["Pd", "4i", 0, 0.5, 0.1088], ["Pd", "4i", 0, 0.5, 0.305], ["Bi", "1a", 0, 0, 0]], "relaxed_in": "r²SCAN", "before_relaxation": {"source": "a calculated one from the Alexandria database", "space_group": "P4/mmm", "cell": {"a": 3.976, "c": 19.754}, "sites": [["Mn", "2g", 0, 0, 0.2087], ["Mn", "2g", 0, 0, 0.402], ["Pd", "1c", 0.5, 0.5, 0], ["Pd", "2e", 0, 0.5, 0.5], ["Pd", "2h", 0.5, 0.5, 0.2067], ["Pd", "2h", 0.5, 0.5, 0.4028], ["Pd", "4i", 0, 0.5, 0.1093], ["Pd", "4i", 0, 0.5, 0.305], ["Bi", "1a", 0, 0, 0]]}}, "values": {"formation_energy_eV_per_atom": -0.336, "energy_above_hull_meV_per_atom": 6, "cohesive_energy_eV_per_atom": 4.17, "band_gap_eV": 0.0, "states_at_fermi_level_per_eV_per_atom": 0.63, "unenhanced_sommerfeld_coefficient_mJ_per_K2_per_mol_of_atoms": 1.48, "density_g_per_cm3": 10.98, "volume_Å3_per_atom": 15.32, "magnetic_order": "antiferromagnetic", "kind_of_order_is_decided_in_this_method": true, "net_moment_μB_per_formula_unit": 0.0, "formation_energy_with_spin_orbit_eV_per_atom": -0.323, "band_gap_with_spin_orbit_eV": 0.0, "states_at_fermi_level_with_spin_orbit_per_eV_per_atom": 0.63, "dimensions_of_bonding": 3, "is_polar": false, "nearest_neighbours_Å": {"Mn–Pd": 2.74, "Pd–Pd": 2.74, "Pd–Bi": 2.8}, "neighbours": {"Mn1 and Mn2": "12 Pd at 2.74 to 2.80 Å [cuboctahedron]", "Pd1": "4 Bi at 2.80 Å and 8 Pd at 2.91 Å [cuboctahedron]", "Pd2, Pd3 and Pd4": "8 Pd at 2.74 to 2.80 Å and 4 Mn at 2.76 to 2.80 Å [cuboctahedron]", "Pd5": "8 Pd (2 at 2.75, 4 at 2.80 and 2 at 2.91 Å), 2 Mn at 2.77 Å and 2 Bi at 2.91 Å [cuboctahedron]", "Pd6": "4 Mn at 2.74 Å and 8 Pd (2 at 2.75, 2 at 2.76 and 4 at 2.80 Å) [cuboctahedron]", "Bi": "12 Pd (4 at 2.80 and 8 at 2.91 Å) [cuboctahedron]"}, "shortest_distances_of_other_pairs_Å": {"Mn–Mn": 3.79, "Bi–Bi": 3.96}, "lowest_mixture_of_other_formulas": [{"formula": "MnPd3", "space_group": "I4/mmm", "share_of_atoms": 0.7, "formation_energy_eV_per_atom": -0.364, "structure_is_from": "the Materials Project"}, {"formula": "MnPd9Bi2", "space_group": "P4/mmm", "share_of_atoms": 0.3, "formation_energy_eV_per_atom": -0.29, "structure_is_from": "Alexandria"}], "energy_above_that_mixture_meV_per_atom": 6}, "notes_on_the_results": {"notes": ["The relaxed crystal is itself among the listed phases, one from Alexandria."]}, "run_times": {"relaxation_and_ground_state": ["The learned potential PET-OMat, first guess at the structure, which DFT may not use (20 atoms): 7 s on 4 vCPUs (Intel Xeon).", "Our DFT code, r²SCAN single point (20 atoms, 32 k-points, spin-polarised): 35 s on 4 vCPUs (Intel Xeon).", "Our DFT code, r²SCAN single point, 34 runs (spin-polarised): from 17 s (20 atoms, 144 k-points, light settings) to 4.6 min (20 atoms, 864 k-points) on 16 vCPUs (Intel Xeon), summing to 40 min.", "Our DFT code, r²SCAN relaxation, 2 runs (20 atoms, spin-polarised, 4 steps): 22 s (128 k-points) and 3.9 min (864 k-points) on 16 vCPUs (Intel Xeon).", "Our DFT code, r²SCAN single point with band energies (20 atoms, 864 k-points, bands at 96 k-points, spin-polarised): 4.0 min on 16 vCPUs (Intel Xeon).", "Our DFT code, r²SCAN single point with density of states (20 atoms, 98 k-points, 784-point k-mesh for the density of states, spin-polarised): 90 s on 16 vCPUs (Intel Xeon).", "Our DFT code, r²SCAN+SOC single point with density of states (20 atoms, 98 k-points, 784-point k-mesh for the density of states): 4.7 min on 16 vCPUs (Intel Xeon).", "Together these used 15 vCPU-hours."]}}